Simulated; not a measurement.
{"title": "β-hydride elimination, on α-cristobalite SiO₂(101) with 4.9 single silanols per nm²: first Mo(NtBu)₂(NMe₂)₂ binds at O–H and loses NMe₂ as HNMe₂; and in this step the grafted group's NMe₂ gives a hydrogen to the central atom and leaves", "sort": "β-hydride elimination", "process": "Steps of this sort occur in a precursor's thermal decomposition, as in chemical vapour deposition. These molecules and this surface are one of many combinations that were calculated for comparison, and need not be a working process.", "equation": "O–Mo(NtBu)₂(NMe₂)* → O–MoH(NtBu)₂* + MeN=CH₂", "notation": "A star marks what is bound to the surface. The atoms before a grafted atom count the surface's hydrogens that its ligands have taken, and it may be bonded to more. NtBu is tert-butylimido and NMe₂ is dimethylamido.", "surface": "α-cristobalite SiO₂(101) with 4.9 single silanols per nm², carrying the product of O–H* + Mo(NtBu)₂(NMe₂)₂ → O–Mo(NtBu)₂(NMe₂)* + HNMe₂. Its Mo atom is bonded to one O of the face's own", "molecules": ["Mo(NtBu)₂(NMe₂)₂, bis(tert-butylimido)bis(dimethylamido)molybdenum"], "series": [{"series": "on α-cristobalite SiO₂(101) with 4.9 single silanols per nm²: first M(NtBu)₂(NMe₂)₂ binds at O–H and loses NMe₂ as HNMe₂; and in this step the grafted group's NMe₂ gives a hydrogen to the central atom and leaves", "what_changes": "the central atom M", "here": "Mo"}, {"series": "on α-cristobalite SiO₂(101) with 4.9 single silanols per nm²: first a precursor of Mo binds at O–H and loses NMe₂ as HNMe₂; and in this step the grafted group's NMe₂ gives a hydrogen to the central atom and leaves", "what_changes": "the rest of the precursor", "here": "Mo(NtBu)₂(NMe₂)₂"}], "method": {"slab": "The slab was cut from the bulk crystal, with two sheets of tetrahedra. Its lowest layers are held at the bulk's places, and their cut bonds are capped with H. Its top was annealed with the learned potential PET-MAD-S 1.6, and r²SCAN+rVV10 then chose among several forms. The cell has r²SCAN+rVV10's own lattice constants. For this record DFT relaxed all but the 40 held atoms of the slab's 149 (MoSi₃₂C₁₀H₃₉N₃O₆₄), in a periodic cell of 12.86 by 12.86 Å at 99° (1.63 nm²) that is 25 Å high.", "dft": "Plane-wave PAW DFT in our DFT code, with a cutoff of 540 eV (around which the plane waves fade out), the Γ point alone, Gaussian smearing of 0.01 eV and a dipole correction. Each gas is one molecule in a box, at the same cutoff. Structures were converged on r²SCAN+rVV10's own forces, to 0.03 eV/Å unless a doubt says otherwise, by our optimiser, in which a learned potential only chooses the next point. Each energy is then a single point with a search for lower electronic states, magnetic ones included. The values in HSE06-D3(BJ), rev-vdW-DF2, RPBE and ωB97M-V are such single points on r²SCAN+rVV10's structures, and not those methods' own minima or saddles. RPBE has no dispersion term, so can put a state that dispersion binds, as it does a large adsorbed molecule, far too high.", "search": "Paths were searched with the potential PET-MAD (PET-MAD-S 1.6, learned from r²SCAN without spin), with D3(BJ) added. From 2 choices of reacting atoms it relaxed 224 poses with the bonds half made, tried to climb from 41 of them to saddles, and drove the bonds from 20 other starts, and found 18 paths, repeats included. A second learned potential made 151 further searches for saddles. The path that is given began as the second potential's proposal. 5 of the lowest paths were then tried in DFT. The record gives one that runs downhill from the gas if there is one, and otherwise the lowest, preferring those without side reactions. Each saddle has a negative curvature in DFT, and was followed down on both sides. A lower path, or another reaction altogether, may exist.", "zero_point_terms": "They are harmonic, from the vibrations of 13 atoms at and around the reacting bonds, with all the others held. Each is for r²SCAN+rVV10's own states, and needn't suit a method whose value is between others.", "warnings": "The optimiser's points go through the program's interface for dynamics, which can warn of a trajectory's energy whenever the search jumps to an unrelated structure. A real change of electronic state at a given structure shows against its single point, and is then listed as a doubt."}, "known_errors": ["This sort of step hasn't been checked against measurements. Where 17 of our saddles' energies from the gas were set against experiments, mostly for small molecules on silicon and metals, r²SCAN+rVV10 was off by 0.38 eV on average (70% of their mean size), and too low in 16. On the same structures the error was 0.30 eV (55%) in rev-vdW-DF2, 0.28 eV (51%) in RPBE.", "In 97 random steps of this kind, searched with one potential, a second search with twice the tries found a path more than 0.1 eV lower, or one with no barrier, in 16, where barriers averaged 0.9 eV. Three slower ones hadn't ended, and neither search can find a mechanism that wasn't among its routes.", "On our structures, mostly of non-metals, VASP's single points repeated 133 of r²SCAN+rVV10's barriers to 0.008 eV on average (1% of their mean size), and 159 reaction energies to 0.012 eV (1%). A finer k-mesh moved such values by under 0.01 eV on average (under 1%), and by 0.17 eV at most.", "Energies are electronic ones, extrapolated to no smearing, with no zero-point, thermal or entropy terms and no spin–orbit coupling. They hold for this slab and coverage, and the slab's size wasn't varied for this case."], "reacting_bonds": {"site_and_mechanism": "from a CH₃ bonded to one N", "bonds_to_form": ["Mo112–H145"], "bonds_to_break": ["C141–H145"], "bonds_free_to_break_or_stay": ["Mo112–N142"]}, "outcome": "One saddle was found on the path. The path's largest rise is from the surface before the step to the products apart.", "values": [{"quantity": "barrier", "definition": "The energy of the saddle less that of the surface before the step. The path itself starts 0.05 eV above the latter, and no barrier between those two was calculated.", "eV": {"r²SCAN+rVV10": 2.22, "HSE06-D3(BJ)": 2.33, "rev-vdW-DF2": 2.15, "RPBE": 2.42, "ωB97M-V": 2.15}, "agreement": "The slab's 4 methods with dispersion span 0.18 eV, or 8% of r²SCAN+rVV10's value.", "zero_point_term_to_add_eV": {"r²SCAN+rVV10": -0.12}}, {"quantity": "reverse barrier", "definition": "The energy of the saddle less that of the path's end.", "eV": {"r²SCAN+rVV10": 0.52, "HSE06-D3(BJ)": 0.58, "rev-vdW-DF2": 0.51, "RPBE": 0.54, "ωB97M-V": 0.61}, "agreement": "The slab's 4 methods with dispersion span 0.10 eV, or 19% of r²SCAN+rVV10's value.", "zero_point_term_to_add_eV": {"r²SCAN+rVV10": -0.05}}, {"quantity": "largest rise", "definition": "Each method's own largest rise from one state to a later one, between the reactants and the products, among the states that it calculated. In r²SCAN+rVV10 it's from the surface before the step to the products apart.", "eV": {"r²SCAN+rVV10": 2.35, "HSE06-D3(BJ)": 2.33, "rev-vdW-DF2": 2.23, "RPBE": 2.42, "ωB97M-V": 2.15}, "agreement": "The slab's 4 methods with dispersion span 0.20 eV, or 9% of r²SCAN+rVV10's value.", "zero_point_term_to_add_eV": {"r²SCAN+rVV10": -0.19}}, {"quantity": "reaction energy", "definition": "The energy of the products apart less that of the surface before the step. It's negative where the step releases energy. The surface after was relaxed from this path's end, and may not be in its lowest form.", "eV": {"r²SCAN+rVV10": 2.35, "HSE06-D3(BJ)": 2.33, "rev-vdW-DF2": 2.23, "RPBE": 1.55, "ωB97M-V": 2.12}, "agreement": "The slab's 4 methods with dispersion agree on the sign, and span 0.23 eV, or 10% of r²SCAN+rVV10's value. RPBE, without dispersion, has the same sign as r²SCAN+rVV10.", "zero_point_term_to_add_eV": {"r²SCAN+rVV10": -0.19}}, {"quantity": "reaction energy to the lowest product found", "definition": "The same equation's energy, to the lowest product of a separate search over sites and conformers, which a learned potential proposed and DFT relaxed. No path to that product was calculated. This case's series take this value. Its route or site, before it relaxed: from a CH₃ bonded to one N. In it Mo112 is bonded to H148, N131, N117 and O98; H148 is bonded to Mo112.", "eV": {"r²SCAN+rVV10": 2.16, "HSE06-D3(BJ)": 2.19, "rev-vdW-DF2": 2.03, "RPBE": 1.52, "ωB97M-V": 1.93}, "agreement": "The slab's 4 methods with dispersion agree on the sign, and span 0.26 eV, or 12% of r²SCAN+rVV10's value. RPBE, without dispersion, has the same sign as r²SCAN+rVV10."}, {"quantity": "reaction energy before anything leaves", "definition": "The energy of the path's end less that of the surface before the step.", "eV": {"r²SCAN+rVV10": 1.7, "HSE06-D3(BJ)": 1.75, "rev-vdW-DF2": 1.64, "RPBE": 1.88, "ωB97M-V": 1.55}, "agreement": "The slab's 4 methods with dispersion agree on the sign, and span 0.20 eV, or 12% of r²SCAN+rVV10's value. RPBE, without dispersion, has the same sign as r²SCAN+rVV10.", "zero_point_term_to_add_eV": {"r²SCAN+rVV10": -0.07}}, {"quantity": "desorption energy of what leaves", "definition": "The energy of the products apart less that of the path's end. It includes the surface's relaxation afterwards, and no barrier to it was searched for.", "eV": {"r²SCAN+rVV10": 0.65, "HSE06-D3(BJ)": 0.58, "rev-vdW-DF2": 0.59, "RPBE": -0.34, "ωB97M-V": 0.58}, "agreement": "The slab's 4 methods with dispersion agree on the sign, and span 0.07 eV, or 11% of r²SCAN+rVV10's value. RPBE, without dispersion, has the opposite sign to r²SCAN+rVV10.", "zero_point_term_to_add_eV": {"r²SCAN+rVV10": -0.12}}], "rate_constants": {"about": "log₁₀ of rates in s⁻¹ over one saddle at one site, by harmonic transition-state theory. Each takes its method's energies, and r²SCAN+rVV10's quantum vibrations of the atoms that the zero-point terms cover, with those under 50 cm⁻¹ raised to that. The spread is that of the methods with dispersion. It isn't the whole error, since tunnelling, other paths, anharmonic motion and the other atoms' entropy are left out. None is given where a barrier is too low for the theory, or from a molecule that the method binds by under 3kT. They haven't been checked against measurements, and aren't rates of growth or etching.", "tables": [{"of": "From the surface before the step over the saddle. The products lie above this saddle, so the whole step can be far slower.", "rates": [{"celsius": 100, "log10_per_second": {"r²SCAN+rVV10": -15.8, "HSE06-D3(BJ)": -17.3, "rev-vdW-DF2": -14.8, "RPBE": -18.6, "ωB97M-V": -14.9}, "spread_in_decades": 2.5}, {"celsius": 200, "log10_per_second": {"r²SCAN+rVV10": -9.8, "HSE06-D3(BJ)": -11.0, "rev-vdW-DF2": -9.0, "RPBE": -12.0, "ωB97M-V": -9.1}, "spread_in_decades": 2.0}, {"celsius": 300, "log10_per_second": {"r²SCAN+rVV10": -5.9, "HSE06-D3(BJ)": -6.8, "rev-vdW-DF2": -5.2, "RPBE": -7.6, "ωB97M-V": -5.3}, "spread_in_decades": 1.6}, {"celsius": 400, "log10_per_second": {"r²SCAN+rVV10": -3.1, "HSE06-D3(BJ)": -3.9, "rev-vdW-DF2": -2.5, "RPBE": -4.6, "ωB97M-V": -2.6}, "spread_in_decades": 1.4}]}, {"of": "Backwards from the path's end over the saddle. The molecule can desorb instead, so this doesn't rank gases by how readily they react.", "rates": [{"celsius": 100, "log10_per_second": {"r²SCAN+rVV10": 6.5, "HSE06-D3(BJ)": 5.7, "rev-vdW-DF2": 6.6, "RPBE": null, "ωB97M-V": 5.3}, "spread_in_decades": 1.3}, {"celsius": 200, "log10_per_second": {"r²SCAN+rVV10": 7.9, "HSE06-D3(BJ)": 7.2, "rev-vdW-DF2": 8.0, "RPBE": null, "ωB97M-V": 7.0}, "spread_in_decades": 1.0}, {"celsius": 300, "log10_per_second": {"r²SCAN+rVV10": 8.8, "HSE06-D3(BJ)": 8.2, "rev-vdW-DF2": 8.9, "RPBE": null, "ωB97M-V": 8.0}, "spread_in_decades": 0.9}, {"celsius": 400, "log10_per_second": {"r²SCAN+rVV10": 9.4, "HSE06-D3(BJ)": 9.0, "rev-vdW-DF2": 9.5, "RPBE": null, "ωB97M-V": 8.8}, "spread_in_decades": 0.7}]}]}, "states": {"about": "All of these are r²SCAN+rVV10's, unless a key names another method. An atom's number is its place in the cell, and a bonded neighbour is any atom within about 1.3 times the sum of the covalent radii, which at a saddle can be a mere contact. Energies count from the surface before the step, with any arriving gas far away. An imaginary wavenumber is from DFT's curvature along a direction that the optimiser's model gave, so its size is a lower limit. Stiff vibrations are the harmonic ones above 1300 cm⁻¹, of the atoms around the reacting bonds alone. A slab's gap and edges are those of the whole thin slab at its k-points, surface states and underside included, so they aren't the material's own. Where a molecule has no bound empty level, its LUMO is a state of its box. The dipole is the whole cell's, and is positive where its positive end is on top.", "in_order": [{"state": "the surface before the step", "is": "a minimum", "energy_eV": 0.0, "lengths_Å": {"Mo112–H145": 3.09, "C141–H145": 1.09, "Mo112–N142": 1.94}, "bonded_neighbours_Å": {"Mo112": "N131 1.74, N117 1.78, N142 1.94, O98 1.92", "C141": "H145 1.09, H146 1.10, H144 1.10, N142 1.45", "N142": "C141 1.45, C143 1.45, Mo112 1.94", "H145": "C141 1.09"}, "bader_charges_e": {"Mo112": 2.35, "C141": 0.39, "N142": -1.17, "H145": 0.02}, "gap_eV": {"r²SCAN+rVV10": 3.62, "HSE06-D3(BJ)": 4.5}, "band_edges_from_the_vacuum_eV": {"r²SCAN+rVV10": {"highest_filled": -5.55, "lowest_empty": -1.92}, "HSE06-D3(BJ)": {"highest_filled": -6.11, "lowest_empty": -1.61}}, "dipole_e_Å": 0.54}, {"state": "the path's start", "is": "a minimum", "energy_eV": 0.05, "lengths_Å": {"Mo112–H145": 2.84, "C141–H145": 1.09, "Mo112–N142": 1.94}}, {"state": "the saddle", "is": "a saddle", "energy_eV": 2.22, "lengths_Å": {"Mo112–H145": 1.79, "C141–H145": 2.09, "Mo112–N142": 2.21}, "angles_deg": {"C141–H145–Mo112": 87, "N142–Mo112–H145": 74}, "imaginary_wavenumber_per_cm": 310, "bonded_neighbours_Å": {"Mo112": "N131 1.74, N117 1.78, N142 2.21, H145 1.79, O98 1.98, C141 2.67", "C141": "H146 1.09, H144 1.09, N142 1.29, Mo112 2.67", "N142": "C141 1.29, C143 1.46, Mo112 2.21", "H145": "Mo112 1.79"}, "bader_charges_e": {"Mo112": 2.24, "C141": 0.71, "N142": -1.29, "H145": -0.36}, "gap_eV": {"r²SCAN+rVV10": 3.14, "HSE06-D3(BJ)": 4.05}, "dipole_e_Å": 0.71}, {"state": "the path's end", "is": "a minimum", "energy_eV": 1.7, "lengths_Å": {"Mo112–H145": 1.73, "C141–H145": 2.56, "Mo112–N142": 2.2}, "bonded_neighbours_Å": {"Mo112": "H145 1.73, N131 1.76, N117 1.78, N142 2.20, O98 1.97", "C141": "H146 1.08, H144 1.09, N142 1.27", "N142": "C141 1.27, C143 1.46, Mo112 2.20", "H145": "Mo112 1.73"}, "bader_charges_e": {"Mo112": 2.23, "C141": 0.77, "N142": -1.28, "H145": -0.37}, "gap_eV": {"r²SCAN+rVV10": 3.08, "HSE06-D3(BJ)": 4.1}, "dipole_e_Å": 0.89}, {"state": "the surface after the step", "is": "a minimum", "lengths_Å": {"Mo112–H145": 1.73}, "stiff_vibrations_per_cm": [1822], "bonded_neighbours_Å": {"Mo112": "N131 1.72, N117 1.76, H145 1.73, O98 1.92", "H145": "Mo112 1.73"}, "bader_charges_e": {"Mo112": 2.21, "H145": -0.39}, "gap_eV": {"r²SCAN+rVV10": 3.61, "HSE06-D3(BJ)": 4.56}, "band_edges_from_the_vacuum_eV": {"r²SCAN+rVV10": {"highest_filled": -6.09, "lowest_empty": -2.48}, "HSE06-D3(BJ)": {"highest_filled": -6.68, "lowest_empty": -2.12}}, "dipole_e_Å": 0.51}, {"state": "the leaving gas", "is": "a molecule of C₂H₅N", "bonded_neighbours_Å": {"C141": "H144 1.09, H146 1.10, N142 1.26", "N142": "C141 1.26, C143 1.44"}, "bader_charges_e": {"C141": 0.78, "N142": -1.21}, "homo_lumo_gap_eV": {"r²SCAN+rVV10": 4.95, "HSE06-D3(BJ)": 6.16}}]}, "structures": {"about": "Positions in Å of the reacting groups and the atoms that hold them, with the vacuum along +z. The slab is periodic in its plane, so two bonded atoms may be printed a cell apart. The minima and saddles are r²SCAN+rVV10's.", "the path's start": "O98 1.29 11.35 13.70; Mo112 1.12 11.65 15.58; N117 2.19 12.99 16.04; N131 1.49 10.16 16.40; C141 -1.71 11.17 16.01; N142 -0.68 12.20 16.04; C143 -1.12 13.40 16.73; H144 -2.59 11.54 15.47; H145 -1.36 10.28 15.48; H146 -2.02 10.88 17.02; H147 -0.36 14.18 16.66; H148 -1.31 13.19 17.80; H149 -2.05 13.76 16.29", "the saddle": "O98 1.68 11.19 13.84; Mo112 0.78 11.65 15.55; N117 1.77 13.05 16.05; N131 1.15 10.19 16.41; C141 -1.87 11.62 15.83; N142 -1.05 12.18 16.66; C143 -1.31 13.56 17.03; H144 -2.77 12.13 15.48; H145 -0.48 11.96 14.32; H146 -1.75 10.58 15.57; H147 -0.72 14.24 16.41; H148 -1.01 13.71 18.07; H149 -2.37 13.81 16.92", "the path's end": "O98 1.69 11.16 13.85; Mo112 0.72 11.65 15.49; N117 1.66 13.04 16.08; N131 0.88 10.16 16.40; C141 -2.34 11.94 15.95; N142 -1.19 12.07 16.48; C143 -1.12 12.48 17.88; H144 -3.24 12.10 16.53; H145 -0.42 12.12 14.27; H146 -2.42 11.65 14.91; H147 -0.67 13.47 17.93; H148 -0.46 11.79 18.41; H149 -2.11 12.49 18.35"}, "run_times": ["search for the lowest product with the learned potential PET-MAD and D3(BJ), 2 runs (149 to 159 atoms): 990 to 1,005 s each on 16 vCPUs (AMD EPYC).", "first guesses at the step's saddles with the learned potential PET-MAD and D3(BJ), 2 runs (149 to 159 atoms): 402 to 811 s each on 16 vCPUs (AMD EPYC).", "relaxations with a learned potential, and not DFT, 2 runs (141 to 149 atoms): 18 to 63 s each on one shared H100.", "checks of the proposed structures with the learned potential PET-MAD and D3(BJ), 3 runs (149 to 159 atoms): 81 to 376 s each on 8 vCPUs (AMD EPYC, Intel Xeon).", "r²SCAN+rVV10 relaxation in our DFT code, with the learned potential PET-MAD choosing the steps, 11 runs (112 to 149 atoms): 32 to 358 s each on 16 vCPUs (AMD EPYC, Intel Xeon).", "r²SCAN+rVV10 single point in our DFT code, with a search for lower electronic states, 14 runs (112 to 149 atoms): 43 to 361 s each on 16 vCPUs (AMD EPYC, AMD EPYC 9755, Intel Xeon).", "r²SCAN+rVV10 relaxation of a molecule in our DFT code, with the learned potential PET-MAD choosing the steps (47 atoms): 85 s on 16 vCPUs (Intel Xeon).", "r²SCAN+rVV10 single point of a molecule in our DFT code, with a search for lower electronic states (47 atoms): 122 s on 16 vCPUs (Intel Xeon).", "search for the step's paths with the learned potential PET-MAD and D3(BJ) (149 atoms): 6,678 s on 16 vCPUs (AMD EPYC).", "searches for saddles and their ends with a learned potential, and not DFT, 3 runs (149 atoms): 22 to 90 s each on one shared H100.", "turning groups about their bonds, with no energies: 3 s on 4 vCPUs (AMD EPYC).", "r²SCAN+rVV10 search for saddles and their ends in our DFT code, with the learned potential PET-MAD choosing the steps (149 atoms): 4,909 s on 16 vCPUs (Intel Xeon).", "r²SCAN+rVV10 relaxation of a molecule in our DFT code, with the learned potential PET-MAD choosing the steps (8 atoms): 67 s on 8 vCPUs (Intel Xeon).", "r²SCAN+rVV10 single point of a molecule in our DFT code, with a search for lower electronic states (8 atoms): 96 s on 8 vCPUs (Intel Xeon).", "rev-vdW-DF2 single point in our DFT code, with a search for lower electronic states, 2 runs (141 to 149 atoms): 65 to 68 s each on 16 vCPUs (Intel Xeon).", "RPBE single point in our DFT code, with a search for lower electronic states, 2 runs (141 to 149 atoms): 56 to 67 s each on 16 vCPUs (Intel Xeon).", "HSE06-D3(BJ) single point in our DFT code, with a search for lower electronic states, 2 runs (141 to 149 atoms): 193 to 268 s each on 16 vCPUs (AMD EPYC, Intel Xeon).", "ωB97M-V single point in our DFT code, with a search for lower electronic states, 2 runs (141 to 149 atoms): 736 to 2,164 s each on 16 vCPUs (Intel Xeon).", "rev-vdW-DF2 single point of a molecule in our DFT code, with a search for lower electronic states (8 atoms): 41 s on 8 vCPUs (Intel Xeon).", "RPBE single point of a molecule in our DFT code, with a search for lower electronic states (8 atoms): 24 s on 8 vCPUs (Intel Xeon).", "HSE06-D3(BJ) single point of a molecule in our DFT code, with a search for lower electronic states (8 atoms): 49 s on 8 vCPUs (Intel Xeon).", "ωB97M-V single point of a molecule in our DFT code, with a search for lower electronic states (8 atoms): 167 s on 8 vCPUs (Intel Xeon).", "rev-vdW-DF2 single points on 3 structures in our DFT code, with a search for lower electronic states (149 atoms): 602 s on 16 vCPUs (Intel Xeon).", "RPBE single points on 3 structures in our DFT code, with a search for lower electronic states (149 atoms): 188 s on 16 vCPUs (Intel Xeon).", "HSE06-D3(BJ) single points on 3 structures in our DFT code, with a search for lower electronic states (149 atoms): 847 s on 16 vCPUs (Intel Xeon).", "ωB97M-V single points on 3 structures in our DFT code, with a search for lower electronic states (149 atoms): 11,929 s on 16 vCPUs (Intel Xeon).", "r²SCAN+rVV10 force constants by finite differences in our DFT code, 4 runs (141 to 149 atoms): 290 to 1,913 s each on 16 vCPUs (AMD EPYC, Intel Xeon).", "r²SCAN+rVV10 force constants by finite differences in our DFT code (8 atoms): 373 s on 8 vCPUs (Intel Xeon)."]}